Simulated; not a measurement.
{"formula": "PtSnF6", "space_group": "C2/m", "property": "relaxed structure and formation energy", "method": {"name": "r²SCAN+rVV10", "program": "dft", "known_error": "On layered crystals in our tests, it missed measured formation enthalpies by 0.08 eV per atom and volumes by 1.9% on average; but in 131 F-rich crystals, r²SCAN+rVV10, mostly without a U, made every volume smaller than the measured one, by 6% on average. Its competing phases and elements may have used any of our builds. Put on one zero, their energies agreed within 0.13 meV per atom in nine of ten, but about one magnetic run in fifty ended in another state."}, "notes": ["A learned potential took the relaxation's first steps, and DFT finished it. No distortion of lower symmetry was looked for, except any that an order of spins or orbitals brings, so the crystal may be unstable against one.", "The values with spin–orbit coupling rest on a further run, with no atom moved. All the others leave it out.", "The hull is built from a list of measured and predicted phases of these elements, in the same method. Most of those were relaxed by a learned potential and then loosely by DFT, which in a few left the potential's cell as it was.", "In our tests the cohesive energies of 22 transition metals missed by 0.4 eV per atom on average, and a compound carries its elements' errors in proportion.", "A label such as F1 counts that element's sites, in the structure's order.", "The formation energy is relative to fcc Pt, grey Sn and F₂ molecules.", "In our tests on compounds of Rh, Ir, Pd, Pt or Au with oxygen or a halogen, the gap in r²SCAN+rVV10 was typically 30 to 50% narrower than HSE06's, which may itself be too wide.", "With spin–orbit coupling a gap in r²SCAN+rVV10 is usually too narrow, so it needn't be nearer the real one than the gap without."], "caution": "Some of these results are doubtful; see the notes after them.", "values": {"formation_energy_eV_per_atom": -2.036, "energy_above_hull_meV_per_atom": 91, "cohesive_energy_eV_per_atom": 3.9, "band_gap_eV": 1.97, "gap_is_direct": false, "least_direct_gap_eV": 2.02, "density_g_per_cm3": 6.27, "volume_Å3_per_atom": 14.16, "magnetic_order": "none", "formation_energy_with_spin_orbit_eV_per_atom": -2.034, "band_gap_with_spin_orbit_eV": 1.76, "least_direct_gap_with_spin_orbit_eV": 1.78, "dimensions_of_bonding": 2, "is_polar": false, "nearest_neighbours_Å": {"Sn–F": 1.89, "Pt–F": 1.99}, "neighbours": {"Pt": "4 F at 1.99 Å [PtF₄ square]", "Sn": "6 F (2 at 1.89 and 4 at 2.03 Å) [SnF₆ octahedron]", "F1": "1 Sn at 1.89 Å", "F2": "1 Pt at 1.99 Å and 1 Sn at 2.03 Å (Pt–F–Sn 133°)"}, "shortest_distances_of_other_pairs_Å": {"Pt–Sn": 3.69}, "lowest_mixture_of_other_formulas": [{"formula": "SnF4", "space_group": "I4/mmm", "share_of_atoms": 0.625, "formation_energy_eV_per_atom": -2.673, "structure_is_from": "the Materials Project"}, {"formula": "PtF4", "space_group": "Fdd2", "share_of_atoms": 0.312, "formation_energy_eV_per_atom": -1.458, "structure_is_from": "the Materials Project"}, {"formula": "Pt", "share_of_atoms": 0.062}], "energy_above_that_mixture_meV_per_atom": 91}, "structure": {"cell": {"a": 8.936, "b": 5.595, "c": 4.811, "beta": 109.67}, "sites": [["Pt", "2a", 0, 0, 0], ["Sn", "2d", 0, 0.5, 0.5], ["F", "4i", 0.3107, 0, 0.595], ["F", "8j", 0.0948, 0.2462, 0.8111]], "relaxed_in": "r²SCAN+rVV10", "before_relaxation": {"source": "a calculated one from the Alexandria database", "space_group": "P-1", "cell": {"a": 5.006, "b": 5.383, "c": 5.589, "alpha": 65.69, "beta": 89.5, "gamma": 65.88}, "sites": [["Pt", "1a", 0, 0, 0], ["Sn", "1f", 0.5, 0, 0.5], ["F", "2i", 0.1239, 0.1662, 0.2198], ["F", "2i", 0.2173, 0.1783, 0.7239], ["F", "2i", 0.4833, 0.6191, 0.6895]]}}, "notes_on_the_results": {"notes": ["The crystal's relaxation moved far from the starting structure.", "The crystal's relaxation began in space group P-1 with 8 atoms in the primitive cell, and ended within 0.03 Å of the higher symmetry of space group C2/m.", "Through its 4 F, Pt shares corners with 4 Sn. Through its 6 F, Sn shares corners with 4 Pt.", "The strongest bonds, judged by their lengths, form layers, and the shortest contact between those is F–F at 2.76 Å.", "Another structure of this formula, one built by analogy with a form of NiSnF₆, in space group R-3, lies 7 meV per atom above the crystal.", "No moments survive from a start with parallel spins.", "The band gap is indirect, from the zone-boundary point k = (0, 0, 0.5) to a point near k = (0, 0.49, 0.5). The least direct gap lies at a point near k = (0.01, 0.46, −0.5). Here k is in the reciprocal axes of the conventional cell."]}, "run_times": {"relaxation_and_ground_state": ["The learned potential PET-MAD, first guess at the structure, which DFT may not use (8 atoms): 17 s on 4 vCPUs (AMD EPYC).", "r²SCAN+rVV10 single point, 2 runs (8 atoms): 9 s (60 k-points) and 12 s (80 k-points, spin-polarised) on 4 vCPUs (AMD EPYC).", "r²SCAN+rVV10 relaxation, 3 runs (8 atoms): from 6 s (80 k-points, 2 steps) to 12 s (80 k-points, 12 steps) on 16 vCPUs (AMD EPYC), summing to 29 s.", "r²SCAN+rVV10 single point with band energies (8 atoms, 80 k-points, bands at 260 k-points): 6 s on 16 vCPUs (AMD EPYC).", "r²SCAN+rVV10 single point with band energies, 2 runs (8 atoms, 80 k-points): 10 s (bands at 38 k-points) and 10 s (bands at 30 k-points) on 4 vCPUs (AMD EPYC).", "r²SCAN+rVV10+SOC single point with band energies, 2 runs (8 atoms, 60 k-points): 7 s (bands at 16 k-points) and 9 s (with a search for the band edges over many further k-points) on 16 vCPUs (AMD EPYC).", "Together these used 17 vCPU-minutes."]}}